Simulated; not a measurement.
{"molecule": "GaMe(OSiMe3)", "what": "The cross section and rate for the ionisation of methyl(trimethylsiloxo)gallium by electrons, with its polarisability, in the gas", "formula": "C4H12GaOSi", "ligands": {"Me": "methyl", "OSiMe3": "trimethylsiloxo"}, "about": "Each species is calculated as one molecule in vacuum, in its lowest form found. Molecules are chosen to fill series, and some have never been made.", "series": ["The ions of MMe(OSiMe3), in the gas", "The ions of GaMeX, in the gas"], "method": {"structure": "The lowest form found of the neutral, a doublet, from starts that the learned potential OrbMol-v2 proposed. It was relaxed in ωB97X-D3(BJ), in PySCF.", "cross_section": "The binary-encounter-Bethe (BEB) model of Kim and Rudd (Phys. Rev. A 50, 3954), a formula with no fitted constant, on the binding and kinetic energies of Hartree–Fock orbitals from PySCF 2.15.1. Those are in def2-TZVP. The level with the largest share (99%) of the orbital that ωB97X-D3(BJ)'s ion lacks is moved to ωB97M-V's vertical ionisation energy, as is any that lies above that, and the others keep Hartree–Fock's energies, which are often too deep. The rates depend strongly on those levels, so they're rougher than the peak. It's the total over all the ions that a collision gives, but leaves out excitation followed by autoionisation. Orbitals of like energies are listed together. Atoms beyond Ne have that basis uncontracted, and SBKJC core potentials, after Huo and Kim (Chem. Phys. Lett. 319, 576). Ionisation from those cores is left out.", "on_G₀W₀'s_levels": "The same sum, on ωB97X-D3(BJ)'s orbitals in that basis, with their binding energies from PySCF's G₀W₀ (density-fitted, by analytic continuation), and with no level moved. Each estimates a band of the photoelectron spectrum, without spin–orbit coupling, though beyond about 20 eV a real band often breaks up into satellites. Levels that DFT puts deeper than 40 eV only keep DFT's energies, and are marked so. A level's make-up is Löwdin's, in the free atoms' orbitals. Each spin has levels of its own, which only roughly stand for the ion's multiplets.", "dipole_and_polarisability": "ωB97M-V without its VV10 term, in PySCF, with all electrons in x2c-TZVPPall and diffuse functions. The polarisability is the electronic part alone, from the dipole in small static fields."}, "checks_against_measurements": ["On 13 measured peak cross sections of main-group molecules (etchants, CO2 and halides of Si, Ga, Ge and Sn), BEB on Hartree–Fock's levels is off by a mean of 1.54 Å² (20.6%), and it misses the limits that were set beforehand (20% in values, 50% in their differences, and 85% of those with the right sign). Its mean signed error is -9.8%, and its largest is 3.71 Å². Its differences between related molecules are 38% off, and 10 of the 11 that are clearly not zero have the right sign. On those 13, BEB on G₀W₀'s levels is off by 22.7%, and misses the limits too. On 7 more (alcohols, oxides of nitrogen and C2H2), which are too few to judge, the two are off by 12.5% and 20.6%, or 16.1% and 19.5% with a rough value for SiMe4.", "The rates, and the cross sections away from the peak, aren't checked.", "On 240 measured photoelectron bands up to 20 eV, of 50 small closed-shell molecules with no metal (matched in order), G₀W₀ is off by a mean of 0.24 eV (1.6%) and at most 1.0 eV, which passes the limit of 3% that was set beforehand. On 58 measured first bands of closed shells, many with heavy atoms, G₀W₀ is off by a mean of 0.15 eV (1.3%) and at most 0.5 eV, which passes the limit of 3% that was set beforehand. Radicals' aren't checked.", "On 16 measured polarisabilities (of hydrides, halides, three metallocenes and OsO4), ωB97M-V is off by a mean of 0.31 Å³ (3.6%), which passes the limit of 6% that was set beforehand, as do its trends. It had no case like this one, so this counts as unchecked."], "vertical_ionisation_energy_eV": {"ωB97M-V": 7.53, "PBE0-D3(BJ)": 7.47, "r²SCAN-D4": 7.48, "B2GP-PLYP-D3(BJ)": 7.45, "CCSD(T)": 7.5}, "Hartree–Fock_orbitals_[binding_eV,kinetic_eV,electrons]": [[8.3, 29.0, 1, "moved to the ionisation energy"], [11.1, 35.9, 3], [11.2, 32.4, 1], [11.5, 33.0, 1], [12.8, 38.6, 1], [13.3, 45.8, 3], [13.6, 43.6, 1], [14.2, 26.6, 3], [14.2, 30.0, 1], [14.7, 27.5, 4], [15.1, 26.1, 7], [15.4, 26.4, 2], [15.7, 30.3, 1], [18.0, 41.4, 2], [24.8, 33.5, 5], [25.4, 38.5, 1], [25.9, 30.2, 2], [31.7, 344.4, 10], [34.9, 100.5, 2], [123.0, 166.7, 6], [179.0, 88.6, 2], [304.7, 435.9, 8], [558.2, 794.4, 2]], "BEB_cross_section_Å²": {"8 eV": 0.0636, "10 eV": 0.347, "12 eV": 0.792, "15 eV": 2.2, "20 eV": 6.61, "30 eV": 12.7, "50 eV": 17.9, "70 eV": 19.0, "100 eV": 18.5, "200 eV": 14.8, "500 eV": 8.85, "1000 eV": 5.45}, "its_peak": {"eV": 75, "Å²": 19.0}, "BEB_rate_coefficient_for_Maxwellian_electrons_m³_per_s": {"kT = 2 eV": {"value": 5.4e-16, "with_the_methods'_highest_and_lowest_ionisation_energies": [5.4e-16, 5.6e-16]}, "kT = 3 eV": {"value": 3.8e-15, "with_the_methods'_highest_and_lowest_ionisation_energies": [3.8e-15, 3.9e-15]}, "kT = 5 eV": {"value": 2.4e-14, "with_the_methods'_highest_and_lowest_ionisation_energies": [2.4e-14, 2.4e-14]}, "kT = 10 eV": {"value": 1.3e-13, "with_the_methods'_highest_and_lowest_ionisation_energies": [1.3e-13, 1.3e-13]}}, "on_G₀W₀'s_levels": {"G₀W₀_levels_[binding_eV,kinetic_eV,electrons,make-up]": [[7.7, 33.8, 1, "32% Ga 4p, 30% Ga 4s"], [10.2, 39.8, 3, "54% C 2p, 25% O 2p"], [10.4, 35.1, 1, "62% C 2p"], [11.1, 40.4, 1, "49% C 2p"], [11.7, 45.6, 1, "43% C 2p, 27% O 2p"], [11.9, 45.6, 3, "53% O 2p, 24% C 2p"], [12.1, 45.7, 1, "52% O 2p, 26% C 2p"], [13.4, 27.6, 4, "57% C 2p, 35% H 1s"], [13.8, 27.6, 4, "55% C 2p, 32% H 1s"], [14.2, 26.4, 8, "56% C 2p, 34% H 1s"], [14.5, 26.8, 2, "51% C 2p"], [16.3, 41.4, 2, "44% O 2p, 22% C 2p"], [21.9, 33.8, 4, "51% C 2s, 37% H 1s"], [22.2, 49.0, 2, "48% C 2s, 36% H 1s"], [22.7, 33.5, 2, "48% C 2s, 33% H 1s"], [26.0, 345.7, 8, "97% Ga 3d"], [26.2, 347.4, 2, "98% Ga 3d"], [29.1, 83.5, 2, "72% O 2s"], [105.0, 165.6, 6, "100% Ga 3p", "DFT's"], [155.9, 87.9, 2, "99% Ga 3s", "DFT's"], [278.8, 435.5, 8, "99% C 1s", "DFT's"], [522.0, 793.8, 2, "100% O 1s", "DFT's"]], "BEB_cross_section_Å²": {"8 eV": 0.0381, "10 eV": 0.284, "12 eV": 0.968, "15 eV": 3.14, "20 eV": 8.13, "30 eV": 14.9, "50 eV": 20.3, "70 eV": 21.4, "100 eV": 20.7, "200 eV": 16.5, "500 eV": 9.83, "1000 eV": 6.04}, "its_peak": {"eV": 72, "Å²": 21.4}, "BEB_rate_coefficient_for_Maxwellian_electrons_m³_per_s": {"kT = 2 eV": 6.3e-16, "kT = 3 eV": 4.7e-15, "kT = 5 eV": 2.9e-14, "kT = 10 eV": 1.5e-13}, "agreement": "Its first level, at 7.67 eV, is 2% above ωB97M-V's vertical ionisation energy. Its peak is 12% above that on Hartree–Fock's levels, and its rate at kT = 3 eV is 23% above theirs."}, "in_ωB97M-V": {"dipole_moment_D": 1.11, "mean_polarisability_Å³": 17.2}, "atoms_in_ωB97X-D3(BJ)_Å": "Ga 0.000 0.000 0.000; C 0.467 1.613 -1.077; H 1.511 1.503 -1.411; H -0.191 1.749 -1.946; H 0.399 2.490 -0.414; C -0.357 -1.318 3.674; Si 1.184 -1.374 2.613; C 1.355 -3.085 1.874; C 2.685 -0.977 3.650; O 1.079 -0.251 1.414; H -0.300 -2.048 4.498; H -1.255 -1.554 3.080; H -0.497 -0.319 4.118; H 1.448 -3.851 2.661; H 2.248 -3.153 1.231; H 0.475 -3.341 1.260; H 3.603 -1.004 3.041; H 2.801 -1.701 4.472; H 2.603 0.029 4.091", "run_times": ["ωB97X-D3(BJ) relaxations of a neutral species, with its vibrations, and its single points in four functionals and with spin–orbit coupling, and its ions at that structure, its Hartree–Fock orbitals and its dipole in small fields, in PySCF (19 atoms): 1,629 s on 8 vCPUs (AMD EPYC).", "ωB97X-D3(BJ) single points of a neutral and its cation, with the neutral's Hartree–Fock orbitals and G0W0 levels, in PySCF (19 atoms): 550 s on 8 vCPUs (AMD EPYC)."]}